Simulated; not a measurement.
{"material": "Ag(111) on TiO₂(001) (anatase structure)", "family": "metal films on oxides and halides", "design": {"metal": "Ag(111)", "substrate": "anatase(001)"}, "interface": "Ag(111) on TiO₂(001) (anatase structure)", "metal_structure": "fcc", "model": "A clean film on a clean face, at 0 K. It is strained to a common cell with at least six of its atoms to a layer, and never to a smaller one or a multiple of that, even where the two lattices match, so it usually meets the face at many different sites. The work of adhesion is the work to part them, or twice the metal's surface energy if that is less. The contact angle follows from it by the Young–Dupré equation.", "method": "r²SCAN+rVV10 with PAW at 450 eV, in the DFT code. The learned potential PET-MAD searched for the face's reconstruction and the film's placing, and DFT relaxed the lowest that it found, with the ceramic's lower half held and the film's outer layers rigid. There is no dipole correction. Each material's crystal and surface energy, and an insulator's band edges, were calculated once beforehand, and aren't among this design's timed runs.", "check_against_measurements": {"summary": "The work of adhesion was compared with published wetting, mostly read at second hand (Harding 1970, Ogino 1973, Li 1992, Gladkikh 2015, and others). Nearly all is of liquid drops, whose works were divided by 0.78, the median ratio of the liquids' measured tensions to the calculated surface energies. On 46 pairs, changes were 0.73 J/m² off, against 0.84 for predicting none, but changes of substrate alone were no better than predicting none, and Fe, Co and Ni on silica came out about 1 J/m² too low. So the least change is supported only for a change of metal. A single contact angle, fitted to all pairs, does better, at 0.60. Pairs that reacted in the laboratory were left out, though some are allowed here, such as Ti on MgO. The angle was not scored, and the height and the barrier are unchecked. Three pairs that were found later, on Y₂O₃ and BaTiO₃, were missed by 0.4 to 0.6 J/m², and leave those figures nearly as they are. Only 16 of the listed crystals were compared, so the rest are unchecked, as are films of Sb, Bi and compounds.", "properties": {"work of adhesion": {"bar": "missed, with an error in a change of 0.73 J/m² where at most 0.45 was allowed, and 73% of signs right where 80% were needed", "least_change_taken_as_resolved": "0.8 J/m²"}}, "failed": {"a work of adhesion's change between two substrates": "an error in a change of 0.68 J/m², against a bar of 0.45 and 0.60 for predicting no change"}}, "warnings": ["A barrier below about 1 eV may be no barrier at all, since r²SCAN's Fermi level stops near its own conduction edge, which lies up to 0.8 eV below HSE06's.", "There is no Hubbard U, and no spin unless the metal is a magnet, so electrons that pass to the oxide's cations are poorly described."], "work_of_adhesion_J_per_m2": 0.72, "work_to_part_J_per_m2": 0.72, "work_to_part_before_sides_relax_J_per_m2": 0.78, "work_to_part_by_PET_MAD_J_per_m2": 0.48, "given_back_as_sides_relax_J_per_m2": {"film": 0.02, "ceramic": 0.04}, "contact_angle_degrees": 115, "metal_surface_energy_J_per_m2": 1.24, "ceramic_surface_energy_mean_of_both_faces_J_per_m2": 1.35, "first_layer_above_highest_ceramic_atom_angstrom": 2.34, "first_layer_to_nearest_ceramic_atom": {"Ag–O": {"least_angstrom": 2.4, "mean_angstrom": 2.83, "film_atoms": 12, "film_atoms_near_the_least": 6, "near_means_within_angstrom": 0.35}, "Ag–Ti": {"least_angstrom": 3.01, "mean_angstrom": 3.25, "film_atoms": 12, "film_atoms_near_the_least": 9, "near_means_within_angstrom": 0.35}}, "in_the_top_angstrom_of_a_cell_of_the_bare_face": "2 O and 1 Ti", "area_angstrom2": 85.5, "film_principal_strains": [0.0302, -0.038], "angle_as_laid_between_film_shortest_in_plane_bond_and_face_shortest_repeat_degrees": 0.0, "k_mesh": [3, 3, 1], "electron_barrier_with_HSE06_edges_eV": 0.14, "ceramic_HSE06_gap_on_its_mesh_eV": 3.67, "barrier_range_over_the_middle_atoms_eV": 0.31, "barrier_definition": "The bulk's HSE06 conduction edge, lined up on the electrostatic potential at the slab's middle atoms, less the slab's r²SCAN+rVV10 Fermi level. The range is the span of those atoms' line-ups. That span is between single sites of a thin, relaxed slab, and isn't the mean's error. In 173 test designs the innermost atoms alone moved the mean by at most about 0.25 eV.", "bulk_HSE06_and_r2SCAN_edges_seconds_on_16_CPUs": 140, "structure_relaxed_by_PET_MAD": {"cell_angstrom": [[3.776, 7.551, 0.0], [-7.551, 7.551, 0.0], [0.0, 0.0, 28.639]], "elements": ["O", "O", "O", "O", "O", "O", "Ti", "Ti", "Ti", "Ti", "Ti", "Ti", "O", "O", "O", "O", "O", "O", "O", "O", "O", "O", "O", "O", "Ti", "Ti", "Ti", "Ti", "Ti", "Ti", "O", "O", "O", "O", "O", "O", "O", "O", "O", "O", "O", "O", "Ti", "Ti", "Ti", "Ti", "Ti", "Ti", "O", "O", "O", "O", "O", "O", "O", "O", "O", "O", "O", "O", "Ti", "Ti", "Ti", "Ti", "Ti", "Ti", "O", "O", "O", "O", "O", "O", "Ag", "Ag", "Ag", "Ag", "Ag", "Ag", "Ag", "Ag", "Ag", "Ag", "Ag", "Ag", "Ag", "Ag", "Ag", "Ag", "Ag", "Ag", "Ag", "Ag", "Ag", "Ag", "Ag", "Ag", "Ag", "Ag", "Ag", "Ag", "Ag", "Ag", "Ag", "Ag", "Ag", "Ag", "Ag", "Ag", "Ag", "Ag", "Ag", "Ag", "Ag", "Ag", "Ag", "Ag", "Ag", "Ag", "Ag", "Ag"], "positions_angstrom": [[-3.775, 5.462, 5.5], [-3.775, 9.238, 5.5], [-3.775, 13.013, 5.5], [0.001, 1.686, 5.5], [0.001, 5.462, 5.5], [0.001, 9.238, 5.5], [-3.775, 3.813, 6.056], [-3.775, 7.588, 6.056], [-3.775, 11.364, 6.056], [0.001, 0.037, 6.056], [0.001, 3.813, 6.056], [0.001, 7.588, 6.056], [-1.887, 3.582, 6.418], [-1.887, 7.357, 6.418], [-1.887, 11.133, 6.418], [-5.663, 7.357, 6.418], [-5.663, 11.133, 6.418], [1.888, 7.357, 6.418], [-3.775, 3.867, 7.98], [-3.775, 7.643, 7.98], [-3.775, 11.419, 7.98], [0.0, 0.092, 7.98], [0.0, 3.867, 7.98], [0.0, 7.643, 7.98], [-1.887, 3.743, 8.373], [-1.887, 7.518, 8.373], [-1.887, 11.294, 8.373], [-5.662, 7.518, 8.373], [-5.662, 11.294, 8.373], [1.889, 7.518, 8.373], [-1.888, 5.664, 8.784], [-1.888, 9.439, 8.784], [-5.664, 5.664, 8.784], [-5.664, 9.439, 8.784], [1.888, 5.664, 8.784], [-1.888, 1.888, 8.784], [-1.879, 3.772, 10.381], [-1.88, 7.555, 10.379], [-1.875, 11.32, 10.378], [-5.656, 7.554, 10.382], [1.894, 3.77, 10.378], [1.901, 7.553, 10.38], [-1.879, 5.626, 10.745], [-1.878, 9.399, 10.759], [-1.877, 13.173, 10.745], [-5.658, 9.399, 10.755], [1.897, 5.622, 10.746], [1.901, 9.398, 10.752], [-3.766, 5.731, 11.155], [-3.768, 9.501, 11.184], [-3.765, 13.273, 11.152], [0.009, 1.95, 11.184], [0.008, 5.732, 11.153], [0.012, 9.499, 11.181], [-1.88, 5.561, 12.73], [-1.877, 9.318, 12.756], [-1.876, 13.068, 12.727], [-5.66, 9.326, 12.758], [1.896, 5.522, 12.725], [1.901, 9.306, 12.756], [-3.769, 5.71, 13.079], [-3.774, 9.492, 13.1], [-3.767, 13.239, 13.074], [0.003, 1.946, 13.107], [0.007, 5.714, 13.074], [0.017, 9.497, 13.098], [0.034, 11.232, 13.613], [-3.789, 7.427, 13.634], [-3.767, 11.22, 13.64], [-3.762, 14.952, 13.623], [-0.01, 3.683, 13.612], [0.029, 7.425, 13.633], [-2.458, 16.854, 16.099], [-0.917, 14.351, 15.976], [0.626, 11.76, 15.961], [-5.339, 16.822, 16.087], [-3.761, 14.381, 15.99], [-2.195, 11.836, 15.962], [-0.63, 9.248, 16.142], [-6.609, 14.323, 15.978], [-1.231, 19.382, 15.973], [0.363, 16.844, 16.166], [1.898, 14.277, 15.978], [-4.071, 19.321, 15.977], [-2.695, 18.501, 18.407], [-1.098, 15.944, 18.445], [0.458, 13.419, 18.352], [-5.535, 18.489, 18.391], [-3.925, 15.962, 18.427], [-2.368, 13.45, 18.34], [-0.821, 10.932, 18.408], [-6.754, 15.939, 18.442], [-5.193, 13.455, 18.342], [-3.645, 10.952, 18.428], [1.736, 15.919, 18.457], [-4.252, 20.977, 18.358], [-2.872, 20.102, 20.786], [-1.299, 17.585, 20.786], [0.274, 15.068, 20.786], [1.847, 12.551, 20.786], [-4.131, 17.585, 20.786], [-2.558, 15.068, 20.786], [-0.984, 12.551, 20.786], [0.589, 10.034, 20.786], [-5.389, 15.068, 20.786], [-3.816, 12.551, 20.786], [-2.243, 10.034, 20.786], [-0.67, 7.517, 20.786], [-2.662, 16.746, 23.139], [-1.089, 14.229, 23.139], [0.484, 11.712, 23.139], [-5.494, 16.746, 23.139], [-3.921, 14.229, 23.139], [-2.348, 11.712, 23.139], [-0.774, 9.195, 23.139], [-6.753, 14.229, 23.139], [-1.404, 19.263, 23.139], [0.169, 16.746, 23.139], [1.743, 14.229, 23.139], [-4.236, 19.263, 23.139]]}, "structure_relaxed_by_DFT": {"cell_angstrom": [[3.776, 7.551, 0.0], [-7.551, 7.551, 0.0], [0.0, 0.0, 28.639]], "elements": ["O", "O", "O", "O", "O", "O", "Ti", "Ti", "Ti", "Ti", "Ti", "Ti", "O", "O", "O", "O", "O", "O", "O", "O", "O", "O", "O", "O", "Ti", "Ti", "Ti", "Ti", "Ti", "Ti", "O", "O", "O", "O", "O", "O", "O", "O", "O", "O", "O", "O", "Ti", "Ti", "Ti", "Ti", "Ti", "Ti", "O", "O", "O", "O", "O", "O", "O", "O", "O", "O", "O", "O", "Ti", "Ti", "Ti", "Ti", "Ti", "Ti", "O", "O", "O", "O", "O", "O", "Ag", "Ag", "Ag", "Ag", "Ag", "Ag", "Ag", "Ag", "Ag", "Ag", "Ag", "Ag", "Ag", "Ag", "Ag", "Ag", "Ag", "Ag", "Ag", "Ag", "Ag", "Ag", "Ag", "Ag", "Ag", "Ag", "Ag", "Ag", "Ag", "Ag", "Ag", "Ag", "Ag", "Ag", "Ag", "Ag", "Ag", "Ag", "Ag", "Ag", "Ag", "Ag", "Ag", "Ag", "Ag", "Ag", "Ag", "Ag"], "positions_angstrom": [[-3.775, 5.462, 5.5], [-3.775, 9.238, 5.5], [-3.775, 13.013, 5.5], [0.001, 1.686, 5.5], [0.001, 5.462, 5.5], [0.001, 9.238, 5.5], [-3.775, 3.813, 6.056], [-3.775, 7.588, 6.056], [-3.775, 11.364, 6.056], [0.001, 0.037, 6.056], [0.001, 3.813, 6.056], [0.001, 7.588, 6.056], [-1.887, 3.582, 6.418], [-1.887, 7.357, 6.418], [-1.887, 11.133, 6.418], [-5.663, 7.357, 6.418], [-5.663, 11.133, 6.418], [1.888, 7.357, 6.418], [-3.775, 3.867, 7.98], [-3.775, 7.643, 7.98], [-3.775, 11.419, 7.98], [0.0, 0.092, 7.98], [0.0, 3.867, 7.98], [0.0, 7.643, 7.98], [-1.887, 3.743, 8.373], [-1.887, 7.518, 8.373], [-1.887, 11.294, 8.373], [-5.662, 7.518, 8.373], [-5.662, 11.294, 8.373], [1.889, 7.518, 8.373], [-1.888, 5.664, 8.784], [-1.888, 9.439, 8.784], [-5.664, 5.664, 8.784], [-5.664, 9.439, 8.784], [1.888, 5.664, 8.784], [-1.888, 1.888, 8.784], [-1.88, 3.769, 10.366], [-1.883, 7.551, 10.362], [-1.878, 11.319, 10.363], [-5.656, 7.55, 10.364], [1.891, 3.768, 10.363], [1.897, 7.55, 10.363], [-1.882, 5.668, 10.758], [-1.882, 9.441, 10.772], [-1.879, 13.216, 10.758], [-5.657, 9.44, 10.769], [1.894, 5.665, 10.758], [1.895, 9.44, 10.768], [-3.768, 5.707, 11.173], [-3.77, 9.477, 11.2], [-3.768, 13.253, 11.167], [0.006, 1.92, 11.2], [0.006, 5.711, 11.168], [0.009, 9.472, 11.199], [-1.88, 5.578, 12.738], [-1.881, 9.332, 12.758], [-1.88, 13.085, 12.733], [-5.657, 9.339, 12.765], [1.895, 5.543, 12.73], [1.897, 9.327, 12.767], [-3.769, 5.703, 13.105], [-3.772, 9.494, 13.135], [-3.767, 13.242, 13.096], [0.006, 1.944, 13.133], [0.009, 5.711, 13.098], [0.013, 9.492, 13.131], [0.028, 11.236, 13.608], [-3.794, 7.423, 13.642], [-3.774, 11.231, 13.631], [-3.764, 14.966, 13.616], [-0.006, 3.69, 13.596], [0.031, 7.43, 13.639], [-2.469, 16.866, 16.062], [-0.925, 14.358, 15.932], [0.625, 11.773, 15.931], [-5.34, 16.839, 16.046], [-3.765, 14.384, 15.948], [-2.191, 11.831, 15.947], [-0.632, 9.267, 16.1], [-6.612, 14.336, 15.931], [-1.226, 19.384, 15.931], [0.356, 16.853, 16.122], [1.891, 14.295, 15.957], [-4.069, 19.337, 15.936], [-2.694, 18.503, 18.344], [-1.105, 15.946, 18.37], [0.453, 13.425, 18.297], [-5.536, 18.49, 18.332], [-3.934, 15.961, 18.359], [-2.374, 13.456, 18.288], [-0.823, 10.935, 18.354], [-6.76, 15.94, 18.365], [-5.204, 13.456, 18.283], [-3.647, 10.955, 18.364], [1.73, 15.923, 18.384], [-4.258, 20.981, 18.3], [-2.869, 20.097, 20.685], [-1.296, 17.58, 20.685], [0.277, 15.063, 20.685], [1.85, 12.546, 20.685], [-4.128, 17.58, 20.685], [-2.555, 15.063, 20.685], [-0.982, 12.546, 20.685], [0.592, 10.028, 20.685], [-5.386, 15.063, 20.685], [-3.813, 12.546, 20.685], [-2.24, 10.028, 20.685], [-0.667, 7.511, 20.685], [-2.66, 16.741, 23.038], [-1.086, 14.224, 23.038], [0.487, 11.707, 23.038], [-5.491, 16.741, 23.038], [-3.918, 14.224, 23.038], [-2.345, 11.707, 23.038], [-0.772, 9.19, 23.038], [-6.75, 14.224, 23.038], [-1.401, 19.258, 23.038], [0.172, 16.741, 23.038], [1.745, 14.224, 23.038], [-4.233, 19.258, 23.038]]}, "run_times": ["search of a film's placings with PET-MAD (120 atoms): 52 s on 16 vCPUs (AMD EPYC).", "r²SCAN+rVV10 relaxation of a slab, 5 runs (48 to 120 atoms): 35 to 260 s each on 16 vCPUs (AMD EPYC).", "r²SCAN+rVV10 levels of a slab (120 atoms): 109 s on 16 vCPUs (AMD EPYC)."]}